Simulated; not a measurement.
{"formula": "Sr2TiO4", "space_group": "I4/mmm", "property": "the gap's shift by zero-point motion and by warming, and its slope", "method": {"name": "the gap with temperature, starting from the crystal as relaxed in r²SCAN", "program": "VASP 6.6.1; our DFT code; the learned potential PET-OMAD; the learned potential PET-MAD", "settings": {"functional": "r2SCAN"}, "run_in": "r²SCAN", "by_quantity": ["band gap: r²SCAN's gap plus its shift to 300 K, by r²SCAN's harmonic phonons, and in part a learned potential's expansion of a structure that it relaxed and DFT didn't", "slope of the gap with temperature, zero-point shift of the gap: r²SCAN's harmonic phonons, and in part a learned potential's expansion of a structure that it relaxed and DFT didn't"], "in_general": "Second-order perturbation theory (Allen, Heine and Cardona, non-adiabatic) shifts the ground state's band edges by PBEsol's or r²SCAN's harmonic phonons, corrected for long polar waves. Thermal expansion comes from a learned potential, which relaxes the crystal itself, and its effect from the ground state's method. Anharmonicity, spin–orbit coupling and excitons are omitted. PBE's zero-point shifts mostly lie within 25% of measured ones (Miglio and others, 2020), and slopes are usually too gentle. A run that names no functional takes r²SCAN where the tool allows that for the crystal, and otherwise PBEsol. In our tests on 15 crystals, r²SCAN's zero-point shifts were 40% over measured ones at the median. PBEsol's shifts are ABINIT's or Quantum ESPRESSO 7.5's, with our own pseudopotentials. r²SCAN's are VASP's, from displaced supercells. Our scripts join the sums and work out α, the expansion, supercells' force constants and, outside ABINIT, the longest waves."}, "caution": "Some of these results are doubtful; see the notes after them.", "values": {"zero-point_shift_of_the_gap_with_r²SCAN's_phonons_in_meV": -450, "shift_of_the_gap_at_300_K_from_the_static_crystal's_with_r²SCAN's_phonons_in_meV": -477, "change_of_the_gap_with_temperature_near_300_K_with_r²SCAN's_phonons_in_meV/K": -0.268, "change_of_the_gap_with_temperature_near_300_K_at_a_fixed_lattice_with_r²SCAN's_phonons_in_meV/K": -0.206, "zero-point_shift_of_the_gap_at_a_fixed_lattice_with_r²SCAN's_phonons_in_meV": -437, "shift_of_the_gap_at_300_K_at_a_fixed_lattice_with_r²SCAN's_phonons_in_meV": -451, "band_gap_at_300_K_with_r²SCAN's_phonons_in_eV": 1.95, "Fröhlich_coupling_α_of_the_more_strongly_coupled_carrier_with_r²SCAN's_phonons": 3.6}, "structure": {"cell": {"a": 3.889, "c": 12.586}, "sites": [["Sr", "4e", 0, 0, 0.3547], ["Ti", "2a", 0, 0, 0], ["O", "4c", 0, 0.5, 0], ["O", "4e", 0, 0, 0.1578]], "relaxed_in": "r²SCAN", "starting_structure": "a measured one from the Crystallography Open Database"}, "notes_on_the_results": {"notes": ["The gap with temperature, by the non-adiabatic theory of Allen, Heine and Cardona in VASP, with r²SCAN's electrons and harmonic phonons in the ground state's own cell. Between the ground state's band edges this calculation has a gap of 2.44 eV.", "At a fixed lattice, zero-point motion moves the valence edge (at the zone-boundary point k = (0.5, 0.5, 0)) by +278 meV and the conduction edge (at Γ) by −159, and so the gap by −437. At 300 K these are +308, −144 and −451 meV.", "For comparison, the long-range field of polar phonons alone would bind a hole by 276 meV (α = 3.6, with ⟨√m⟩² = 1.8 electron masses), and an electron by 194 meV (α = 2.6, with ⟨√m⟩² = 0.94 electron masses). That is Fröhlich's αħω, with ε∞ = 4.5, ε₀ = 49.0 and a mean polar phonon of 76 meV. The Born charges and ε∞ are by perturbation theory in our DFT code, with r²SCAN.", "The phonons' mean energy is 37 meV. The atoms' root mean square displacements along one axis at 0 and 300 K are, in pm: O 6.0 and 8.8; Ti 3.7 and 6.2; Sr 4.0 and 7.9.", "The thermal expansion is by the quasi-harmonic approximation to first order, in the learned potential PET-OMAD, on a structure that the potential relaxed and DFT didn't. Put on the ground state's own cell, it changes the volume by +0.75% at 0 K and +1.51% at 300 K, by which temperature it has changed a by +0.47% and c by +0.56%. In r²SCAN that moves the gap by −12 and −25 meV, with a slope of −0.062 meV/K near 300 K. A second learned potential, PET-MAD, gives its own expansion, likewise of a structure that it relaxed, by which the gap in r²SCAN moves by −15 and −30 meV, with a slope of −0.075 meV/K. Such potentials' expansions are typically 10 to 20% off measurement, and they often err on which axis expands more.", "In all, the gap lies −450 meV from the static crystal's at 0 K, and −477 meV at 300 K. Near 300 K it changes by −0.268 meV/K: −0.206 by vibrations and −0.062 by expansion. With r²SCAN's static gap of 2.43 eV, that leaves 1.95 eV at 300 K.", "The phonons were calculated in one supercell, of 112 atoms and with one wave vector for its electrons, and interpolated to a mesh of 20×20×20, with a correction for longer polar waves. Halving that mesh moves the shifts at 0 and 300 K by 19 and 14 meV, and the slope by 0.02 meV/K. The sum's broadening, of 20 meV, makes the polar phonons' part of the slope a tenth or two too steep."], "on_the_method": {"caveats": ["A second learned potential, PET-MAD, gives its own expansion, likewise of a structure that it relaxed, by which the gap in r²SCAN moves by −15 and −30 meV, with a slope of −0.075 meV/K. Such potentials' expansions are typically 10 to 20% off measurement, and they often err on which axis expands more."]}}, "run_times": {"this_calculation": ["Our DFT code, r²SCAN single point, 8 runs (7 atoms): from 5 s to 12 s (both of those: 400 k-points) on 4 vCPUs (Intel Xeon), summing to 60 s.", "Our DFT code, r²SCAN DFPT permittivity and Born charges with their ground state (7 atoms, 147 k-points, 256-point k-mesh for the field's response in a reduced basis): 1.8 min on 4 vCPUs (AMD EPYC).", "The learned potential PET-OMAD, relaxation, and quasi-harmonic phonons in supercells (7-atom unit cell): 1.7 min on 4 vCPUs (AMD EPYC).", "Our DFT code, r²SCAN single point with band energies, 10 runs (7 atoms, 100 k-points): from 4 s to 12 s (both of those: bands at 49 k-points) on 4 vCPUs, summing to 62 s.", "The learned potential PET-MAD, relaxation, and quasi-harmonic phonons in supercells (7-atom unit cell): 2.7 min on 4 vCPUs (AMD EPYC)."]}}